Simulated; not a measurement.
{"material": "I4/mmm NbGa₃(001) on Pm-3m SrHg(110)", "family": "joints between two conductors", "design": {"substrate": "SrHg", "film": "NbGa3", "fit": 1}, "method": "One abrupt interface between two stoichiometric slabs in vacuum, at 0 K, with the film strained to the substrate. Indices are on the axes of each space group's standard setting. Each crystal was relaxed beforehand in r²SCAN+rVV10 in VASP. The learned potential PET-MAD ranked its faces and endings, and with D3 chose the arrangement, and but for magnetic metals and some other magnets set the film's thinning and inner displacements and each slab's far face, which DFT holds as they are. r²SCAN+rVV10 in our DFT code (PAW, 480 eV, dipole correction) relaxed up to 6 Å on each side of the interface, and the same atoms of each slab alone, for up to three pairs of endings. The values are those of the pair with the highest work of separation less the cost of its two cuts, which is the potential's less what the bare slabs gain in DFT.", "check_against_measurements": {"summary": "The works were compared with published values for 30 pairs. The 6 pairs of solid elements, whose values rest on estimated surface energies, were 0.27 J/m² off (root mean square), but the 24 of a metal on a carbide, nitride or boride, mostly measured as liquid drops and then raised by 28% (the median by which the solid metals' calculated surface energies exceed their liquids' measured surface tensions), were 1.3 J/m² too high on average, and their differences hardly beat predicting none (1.15 against 1.26 J/m²). The work functions of 41 faces, nearly all of elements, were 0.31 eV off, and 0.11 eV too low on average. Works between other compounds, and the distance, are unchecked. About a fifth of the library was added after this comparison: most of its magnets, ordered alloys and semimetals, every crystal of over 24 atoms, and those with Pr, Nd or a noble gas.", "properties": {"work of separation": {"bar": "missed, with an error in a change of 1.18 J/m², against a bar of 0.45 and 1.44 for predicting no change", "least_change_taken_as_resolved": "1.45 J/m²"}, "contact potential": {"bar": "missed, with an error in a change of 0.41 eV, against a bar of 0.30 and 0.82 for predicting no change", "least_change_taken_as_resolved": "0.45 eV"}}}, "warnings": ["Nothing tests how far the two crystals would react in time, or whether this interface could be grown. Other faces, endings or oxygen contents can give very different values."], "substrate": {"formula": "SrHg", "space_group": "Pm-3m", "lattice_lengths_A": [3.949, 3.949, 3.949], "face": "(110)", "cells_in_the_ending": 1, "outer_planes_before_relaxing": "SrHg, SrHg at 2.8 Å", "on_the_relaxed_bare_face": "each element's outermost atom lies at a depth of 0.0 Å for Sr and 0.3 Å for Hg", "bare_work_function_eV": 2.9}, "film": {"formula": "NbGa3", "space_group": "I4/mmm", "lattice_lengths_A": [3.779, 3.779, 8.69], "face": "(001)", "cells_in_the_ending": 1, "outer_planes_before_relaxing": "Ga₂, NbGa at 2.2 Å", "on_the_relaxed_bare_face": "each element's outermost atom lies at a depth of 0.0 Å for Ga and 2.2 Å for Nb", "note": "The lattice lengths are the unstrained crystal's, and the bare levels the strained film's.", "bare_work_function_eV": 4.66}, "fit": "3 cells of NbGa₃(001) on 2 of SrHg(110), with [100] along [001], in 44.1 Å² and 56 atoms; the film is strained by +4.5% and −1.5% in the plane and −0.5% along its normal", "values": {"work_of_separation_J_per_m2": 1.8, "shortest_distance_across_A": 2.71, "contact_potential_eV": 1.76}, "standard_errors": {}, "definitions": {"work_of_separation_J_per_m2": "The energy to part the interface into two relaxed slabs, with the film still strained.", "shortest_distance_across_A": "The shortest distance between an atom of the substrate and one of the film.", "contact_potential_eV": "The film's work function less the substrate's, on the bare faces that join."}, "search": ["the learned potential PET-MAD, with D3's dispersion, relaxed 32 placings of 2 pairs of endings, and has a work of separation of 1.90 J/m² for this one", "SrHg ends, before relaxing and in one cell of its face, in SrHg, SrHg at 2.8 Å", "NbGa₃ ends, before relaxing and in one cell of its face, in Ga₂, NbGa at 2.2 Å"], "other_endings": ["in the same DFT with NbGa₃ ending in NbGa, Ga₂ at 2.2 Å, which ranks 0.21 J/m² behind: contact potential +1.49 eV and work of separation 1.60 J/m², with a bare work function of 4.39 eV for NbGa₃ and Nb–Hg nearest across (its joined cell's furthest atom, of Ga, moved 0.32 Å)"], "bonding": "shortest distance across 2.71 Å (Ga–Hg, the film's atom first); contacts within 1.17 times their covalent radii and 0.7 Å of both atoms' shortest: Ga–Hg 4.5 per nm² at 2.71–2.79 Å, Ga–Sr 15.9 per nm² at 3.00–3.48 Å", "structure": {"cell_A": [[3.949, 0.0, 0.0], [0.0, 11.168, 0.0], [0.0, 0.0, 38.4]], "symbols": "Sr Hg Sr Hg Sr Hg Sr Hg Sr Hg Sr Hg Sr Hg Sr Hg Sr Hg Sr Hg Nb Ga Ga Ga Nb Ga Ga Ga Nb Ga Ga Ga Nb Ga Ga Ga Nb Ga Ga Ga Nb Ga Ga Ga Nb Ga Ga Ga Nb Ga Ga Ga Nb Ga Ga Ga", "substrate_atoms": 20, "positions_from_the_learned_potential_A": [[3.95, 11.17, 6.68], [1.97, 2.79, 6.86], [0.0, 2.79, 9.54], [1.97, 0.0, 9.45], [0.0, 0.0, 12.3], [1.97, 2.79, 12.3], [3.94, 2.78, 15.09], [1.97, 0.01, 15.0], [3.94, 11.06, 17.85], [1.96, 2.74, 17.81], [3.95, 5.58, 6.68], [1.97, 8.37, 6.86], [0.0, 8.38, 9.54], [1.97, 5.59, 9.45], [0.0, 5.58, 12.3], [1.97, 8.38, 12.3], [3.95, 8.37, 15.15], [1.97, 5.58, 15.0], [3.93, 5.66, 17.82], [1.97, 8.4, 18.07], [3.94, 3.21, 31.19], [1.97, 1.34, 31.72], [3.94, 1.35, 29.15], [1.97, 3.21, 29.16], [1.96, 1.35, 26.92], [3.94, 3.21, 27.04], [1.96, 3.19, 24.83], [3.94, 1.33, 24.81], [3.95, 3.19, 22.7], [1.97, 1.34, 22.64], [3.94, 1.46, 20.54], [1.97, 3.29, 20.49], [3.94, 10.65, 31.19], [1.97, 8.78, 31.72], [3.94, 8.79, 29.15], [1.97, 10.65, 29.16], [1.96, 8.79, 26.92], [3.94, 10.65, 27.04], [1.96, 10.64, 24.78], [3.94, 8.8, 24.78], [3.95, 10.64, 22.59], [1.97, 8.79, 22.51], [3.94, 8.75, 20.41], [1.97, 10.7, 20.42], [3.94, 6.93, 31.19], [1.97, 5.06, 31.72], [3.94, 5.07, 29.15], [1.97, 6.93, 29.16], [1.96, 5.07, 26.92], [3.94, 6.93, 27.04], [1.96, 6.97, 24.81], [3.94, 5.08, 24.85], [3.95, 6.96, 22.65], [1.97, 5.08, 22.77], [3.95, 5.03, 20.74], [1.97, 6.81, 20.44]], "relaxed_positions_A": [[3.95, 11.17, 6.68], [1.97, 2.79, 6.86], [0.0, 2.79, 9.54], [1.97, 0.0, 9.45], [0.0, 0.0, 12.3], [1.97, 2.79, 12.3], [3.95, 2.76, 15.07], [1.97, 0.03, 14.95], [3.94, 10.99, 17.75], [1.97, 2.57, 17.82], [3.95, 5.58, 6.68], [1.97, 8.37, 6.86], [0.0, 8.38, 9.54], [1.97, 5.59, 9.45], [0.0, 5.58, 12.3], [1.97, 8.38, 12.3], [3.95, 8.36, 15.09], [1.97, 5.54, 14.98], [3.94, 5.61, 17.8], [1.97, 8.36, 18.05], [3.95, 3.24, 31.22], [1.98, 1.38, 31.75], [3.95, 1.38, 29.18], [1.97, 3.24, 29.19], [1.97, 1.38, 26.95], [3.94, 3.24, 27.07], [1.97, 3.22, 24.84], [3.94, 1.37, 24.81], [3.94, 3.22, 22.65], [1.97, 1.38, 22.55], [3.94, 1.51, 20.41], [1.97, 3.38, 20.4], [3.95, 10.69, 31.22], [1.98, 8.82, 31.75], [3.95, 8.83, 29.18], [1.97, 10.69, 29.19], [1.97, 8.83, 26.95], [3.94, 10.69, 27.07], [1.97, 10.68, 24.79], [3.94, 8.84, 24.8], [3.94, 10.7, 22.55], [1.97, 8.84, 22.5], [3.94, 8.79, 20.39], [1.97, 10.72, 20.33], [3.95, 6.96, 31.22], [1.98, 5.1, 31.75], [3.95, 5.1, 29.18], [1.97, 6.97, 29.19], [1.97, 5.11, 26.95], [3.94, 6.97, 27.07], [1.97, 7.0, 24.83], [3.94, 5.11, 24.86], [3.94, 6.99, 22.63], [1.97, 5.11, 22.76], [3.94, 5.08, 20.75], [1.97, 6.84, 20.39]], "largest_force_eV_per_A": 0.023}, "run_times": ["structure search with the learned potential PET-MAD and D3 (56 atoms): 109 s on 16 vCPUs (AMD EPYC).", "r²SCAN+rVV10 relaxation of a slab in our DFT code, 5 runs (20 to 56 atoms): 61 to 288 s each on 16 vCPUs (Intel Xeon).", "r²SCAN+rVV10 single point of a slab in our DFT code, 5 runs (20 to 56 atoms): 32 to 159 s each on 16 vCPUs (Intel Xeon)."]}